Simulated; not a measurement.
{"material": "amorphous Ti₁O₁.₇₁N₀.₁₉ on 4H-SiC", "family": "amorphous insulators on GaN and silicon carbide", "design": {"channel": "4H-SiC", "host": "Ti", "guest": null, "share": 0.3, "nitrogen": 0.1}, "what": "one cell of amorphous Ti₁O₁.₇₁N₀.₁₉", "formula": "Ti36N6O63", "method": "Quenched from the melt with the learned potential PET-MAD, which also gave the vibrations, and relaxed with its cell in r²SCAN (our DFT code). The gap with vibrations is from one snapshot, so its difference from the gap at rest is noisy. A gap is at Γ. It passes over one filled level for every 20 anions, and up to as many empty ones that are spread over fewer than ten atoms. The number of empty levels that are passed over is 3 in r²SCAN, 1 in HSE06, and in dielectric-dependent PBE0 1 at rest and 3 in the snapshot. So those four gaps may not all end on the same level. With 1 empty level passed over in each, and the same filled ones, the gaps would be 2.86, 3.90, 4.21 and 4.14 eV. Our DFT code is version 0.2.0, and VASP is version 6.6.1, in our patched build r10. PET-MAD gives forces in two ways, as the gradient of its energy and by a quicker direct prediction, which needn't agree with it. This cell was quenched with the gradient, and the glasses in the method's own check against measurements with the direct forces. The optical permittivity is from r²SCAN in VASP.", "check_against_measurements": {"summary": "Barriers for holes were compared with 18 photoemission values from three groups, mostly of simple oxides on GaN. A change of insulator within one group's values was 0.63 eV off, against 1.03 eV for predicting no change, but among the metal oxides alone it was hardly better than predicting no change. Barriers for electrons failed the same check (1.6 eV off, no better than no change), and oxynitrides, the interface's own dipole and the other properties are unchecked.", "properties": {"barrier for holes": {"bar": "missed, with an error in a change of 0.63 eV, where 0.5 was allowed and predicting no change gives 1.03", "least_change_taken_as_resolved": "0.65 eV"}}, "failed": {"barrier for electrons": "an error in a change of 1.63 eV, against a bar of 0.50 and 1.60 for predicting no change"}}, "known_limit": "Against 12 measured cases on GaN and SiC, ten of this method's conduction edges were within about 0.8 eV, as often high as low. MgO's was about 3 eV too low, and that of an oxide of Al and Ti 1.5 eV too high. So a change in the barrier for electrons between insulators was no better than predicting none.", "caveats": ["By our own rule, a cell is partly crystallised if its cations' strongest Bragg peak is over half a perfect crystal's. Glassy ones have 0.15 to 0.4 of it, and some lie between.", "The hybrid's gaps of these glasses can miss those of real films by about 2 eV either way. Silica's is 9.9 eV against a measured 8.9 (Afanas'ev and Stesmans, 2000), and MgO's barriers on GaN are 2.3 eV for holes and 0.1 for electrons, against a measured 1.2 and 2.8 (Supardan and colleagues, 2019)."], "quench_ps": 14.7, "partly_crystallised": false, "density_g_cm3": 3.49, "optical_permittivity_zz": 5.032, "gap_ev": {"r2scan": 2.981, "hse06": 3.895, "dielectric_dependent_pbe0": 4.21, "dielectric_dependent_pbe0_with_vibrations": 4.356}, "cations": {"Ti": {"anions_around": 5.472, "median_bond_angstrom": 1.942}}, "largest_force_left_ev_angstrom": 0.063, "structure_from_learned_potential": {"lattice_angstrom": [[11.042, 0.0, 0.0], [0.0, 11.042, 0.0], [0.0, 0.0, 11.042]], "sites_fractional": [["Ti", 0.9279, 0.1806, 0.5738], ["O", 0.2207, 0.4623, 0.5563], ["Ti", 0.0909, 0.836, 0.2657], ["Ti", 0.473, 0.7511, 0.5881], ["Ti", 0.0068, 0.6576, 0.6795], ["O", 0.4459, 0.5614, 0.5494], ["O", 0.8165, 0.6915, 0.1631], ["Ti", 0.2815, 0.6783, 0.8364], ["Ti", 0.9556, 0.9046, 0.4924], ["O", 0.2126, 0.8194, 0.8884], ["Ti", 0.8405, 0.7527, 0.9589], ["O", 0.6236, 0.6574, 0.673], ["N", 0.6626, 0.5116, 0.4339], ["O", 0.2285, 0.0532, 0.5447], ["O", 0.972, 0.0648, 0.4634], ["O", 0.6475, 0.0926, 0.0518], ["O", 0.3523, 0.6275, 0.2752], ["Ti", 0.6595, 0.0403, 0.5738], ["O", 0.3262, 0.481, 0.807], ["N", 0.0677, 0.2711, 0.6087], ["O", 0.1177, 0.837, 0.4404], ["Ti", 0.6657, 0.1069, 0.2288], ["O", 0.1854, 0.9742, 0.2781], ["Ti", 0.6499, 0.9559, 0.9301], ["Ti", 0.1332, 0.3268, 0.2024], ["O", 0.3187, 0.2678, 0.6616], ["Ti", 0.0966, 0.8562, 0.996], ["O", 0.7046, 0.2705, 0.2787], ["O", 0.7308, 0.81, 0.8294], ["O", 0.5192, 0.5453, 0.9348], ["O", 0.3286, 0.8139, 0.5593], ["O", 0.1571, 0.6409, 0.7379], ["Ti", 0.6222, 0.5111, 0.6022], ["O", 0.9854, 0.5507, 0.5593], ["Ti", 0.5023, 0.1603, 0.9863], ["O", 0.2062, 0.1035, 0.8118], ["O", 0.297, 0.6128, 0.9938], ["Ti", 0.6288, 0.4942, 0.0524], ["Ti", 0.7226, 0.6295, 0.3013], ["O", 0.1042, 0.0236, 0.0219], ["O", 0.8967, 0.6206, 0.7992], ["O", 0.5993, 0.5761, 0.2028], ["Ti", 0.9595, 0.0771, 0.1259], ["Ti", 0.2443, 0.6125, 0.1601], ["O", 0.5238, 0.3761, 0.642], ["Ti", 0.4725, 0.5609, 0.378], ["O", 0.6194, 0.9325, 0.2226], ["N", 0.2764, 0.436, 0.1331], ["Ti", 0.3975, 0.3204, 0.2151], ["O", 0.0038, 0.438, 0.1102], ["O", 0.9769, 0.8164, 0.6416], ["O", 0.5869, 0.2598, 0.8726], ["O", 0.9538, 0.8646, 0.8854], ["Ti", 0.959, 0.5882, 0.1601], ["Ti", 0.0687, 0.4124, 0.5073], ["O", 0.4367, 0.4019, 0.3511], ["O", 0.5078, 0.7287, 0.4152], ["N", 0.821, 0.0452, 0.2276], ["O", 0.5065, 0.0351, 0.8884], ["O", 0.7142, 0.7836, 0.3519], ["Ti", 0.1933, 0.1655, 0.6592], ["O", 0.5432, 0.1256, 0.6562], ["O", 0.7561, 0.1885, 0.616], ["O", 0.8037, 0.9405, 0.5849], ["Ti", 0.2205, 0.1454, 0.9639], ["Ti", 0.3482, 0.4262, 0.6506], ["N", 0.4035, 0.9648, 0.3506], ["O", 0.5081, 0.381, 0.0832], ["O", 0.8911, 0.3257, 0.4691], ["O", 0.9905, 0.6795, 0.0187], ["O", 0.012, 0.2064, 0.2059], ["Ti", 0.8144, 0.4828, 0.8462], ["O", 0.1911, 0.7881, 0.1272], ["Ti", 0.3702, 0.4417, 0.9753], ["Ti", 0.9489, 0.3127, 0.9991], ["O", 0.3385, 0.0552, 0.0529], ["Ti", 0.3306, 0.0651, 0.2202], ["N", 0.262, 0.2187, 0.2425], ["Ti", 0.5875, 0.7019, 0.854], ["O", 0.7219, 0.6166, 0.9446], ["O", 0.5636, 0.8917, 0.5632], ["O", 0.0869, 0.6409, 0.2479], ["Ti", 0.6214, 0.2546, 0.7152], ["O", 0.9667, 0.07, 0.7068], ["O", 0.8484, 0.5067, 0.2836], ["Ti", 0.8724, 0.9466, 0.75], ["O", 0.4279, 0.7181, 0.7628], ["O", 0.6366, 0.0567, 0.4121], ["O", 0.7675, 0.8786, 0.0435], ["O", 0.3527, 0.269, 0.9566], ["O", 0.7722, 0.4111, 0.0073], ["O", 0.8891, 0.1607, 0.0022], ["O", 0.7284, 0.429, 0.7161], ["Ti", 0.2647, 0.9282, 0.4524], ["O", 0.9798, 0.8928, 0.1465], ["O", 0.7413, 0.031, 0.809], ["Ti", 0.7758, 0.3819, 0.3704], ["O", 0.5449, 0.8133, 0.9547], ["O", 0.9394, 0.3774, 0.8496], ["O", 0.923, 0.8378, 0.3466], ["Ti", 0.5529, 0.8969, 0.3757], ["O", 0.4837, 0.1686, 0.1925], ["O", 0.1031, 0.3989, 0.345], ["Ti", 0.7945, 0.8772, 0.2196], ["O", 0.1139, 0.2693, 0.004]]}, "structure_after_r2scan": {"lattice_angstrom": [[11.24, 0.193, 0.123], [0.193, 10.957, 0.018], [0.123, 0.018, 10.881]], "sites_fractional": [["Ti", 0.9321, 0.1788, 0.5755], ["O", 0.2236, 0.4632, 0.5511], ["Ti", 0.0904, 0.8355, 0.2649], ["Ti", 0.4739, 0.7482, 0.5886], ["Ti", 0.0076, 0.654, 0.6888], ["O", 0.4495, 0.563, 0.5473], ["O", 0.8116, 0.6927, 0.1605], ["Ti", 0.2795, 0.6817, 0.833], ["Ti", 0.9563, 0.9005, 0.4941], ["O", 0.2061, 0.8223, 0.8807], ["Ti", 0.8365, 0.7463, 0.9631], ["O", 0.6209, 0.6602, 0.6738], ["N", 0.6713, 0.5079, 0.4376], ["O", 0.2313, 0.0481, 0.5397], ["O", 0.9744, 0.0619, 0.4633], ["O", 0.6527, 0.1012, 0.0544], ["O", 0.3459, 0.6339, 0.2767], ["Ti", 0.6581, 0.0357, 0.5718], ["O", 0.3352, 0.4753, 0.8018], ["N", 0.0738, 0.264, 0.6056], ["O", 0.1168, 0.8314, 0.4405], ["Ti", 0.6669, 0.1127, 0.2315], ["O", 0.1873, 0.9701, 0.2788], ["Ti", 0.6477, 0.9577, 0.9348], ["Ti", 0.1342, 0.3281, 0.2002], ["O", 0.3314, 0.2647, 0.6462], ["Ti", 0.0871, 0.8598, 0.9909], ["O", 0.7051, 0.2747, 0.2801], ["O", 0.7278, 0.81, 0.8316], ["O", 0.5187, 0.5462, 0.9361], ["O", 0.328, 0.8033, 0.5559], ["O", 0.1568, 0.6333, 0.7415], ["Ti", 0.6211, 0.511, 0.6035], ["O", 0.9868, 0.5482, 0.568], ["Ti", 0.5139, 0.178, 0.9878], ["O", 0.2164, 0.1038, 0.8071], ["O", 0.2957, 0.6123, 0.9904], ["Ti", 0.626, 0.4915, 0.0543], ["Ti", 0.7165, 0.6302, 0.3084], ["O", 0.0979, 0.0265, 0.0137], ["O", 0.8941, 0.6208, 0.8092], ["O", 0.5947, 0.5741, 0.2085], ["Ti", 0.9567, 0.0813, 0.1275], ["Ti", 0.24, 0.6146, 0.1597], ["O", 0.5293, 0.3731, 0.6378], ["Ti", 0.469, 0.5647, 0.3661], ["O", 0.6256, 0.9352, 0.2217], ["N", 0.2726, 0.4364, 0.1329], ["Ti", 0.3929, 0.3196, 0.2177], ["O", 0.0014, 0.4439, 0.1051], ["O", 0.9747, 0.8128, 0.6456], ["O", 0.5946, 0.2714, 0.8745], ["O", 0.9483, 0.8629, 0.8858], ["Ti", 0.9581, 0.5915, 0.1651], ["Ti", 0.0755, 0.4124, 0.5099], ["O", 0.4384, 0.4023, 0.351], ["O", 0.5185, 0.7236, 0.4085], ["N", 0.8205, 0.0477, 0.2318], ["O", 0.5076, 0.046, 0.8978], ["O", 0.7198, 0.7863, 0.3574], ["Ti", 0.2078, 0.1674, 0.6529], ["O", 0.5474, 0.1252, 0.6621], ["O", 0.7549, 0.1856, 0.6085], ["O", 0.8022, 0.9375, 0.5831], ["Ti", 0.2247, 0.1407, 0.9636], ["Ti", 0.3541, 0.4256, 0.6408], ["N", 0.4027, 0.9539, 0.3476], ["O", 0.5053, 0.3795, 0.0843], ["O", 0.8953, 0.3265, 0.474], ["O", 0.9894, 0.684, 0.0219], ["O", 0.006, 0.2166, 0.1986], ["Ti", 0.8118, 0.48, 0.8468], ["O", 0.1863, 0.7871, 0.1215], ["Ti", 0.3721, 0.442, 0.9723], ["Ti", 0.9563, 0.3123, 0.9985], ["O", 0.3237, 0.0399, 0.0591], ["Ti", 0.3287, 0.0609, 0.2219], ["N", 0.2579, 0.2196, 0.248], ["Ti", 0.5858, 0.7043, 0.8566], ["O", 0.7163, 0.6163, 0.949], ["O", 0.5607, 0.8905, 0.5618], ["O", 0.0862, 0.6423, 0.2499], ["Ti", 0.6275, 0.2528, 0.7119], ["O", 0.956, 0.0691, 0.7112], ["O", 0.8471, 0.5109, 0.2852], ["Ti", 0.8662, 0.9441, 0.7515], ["O", 0.4266, 0.7228, 0.7646], ["O", 0.6295, 0.0597, 0.4111], ["O", 0.7693, 0.8833, 0.0434], ["O", 0.3553, 0.266, 0.9629], ["O", 0.7692, 0.4093, 0.0082], ["O", 0.8912, 0.1638, 0.9999], ["O", 0.7281, 0.4288, 0.7163], ["Ti", 0.2629, 0.9185, 0.4485], ["O", 0.9801, 0.8969, 0.1465], ["O", 0.735, 0.0331, 0.8105], ["Ti", 0.7831, 0.3804, 0.3718], ["O", 0.5428, 0.8184, 0.9592], ["O", 0.9396, 0.3758, 0.8461], ["O", 0.9253, 0.8358, 0.3468], ["Ti", 0.5548, 0.8962, 0.3734], ["O", 0.4765, 0.1662, 0.1913], ["O", 0.0975, 0.4033, 0.3431], ["Ti", 0.7964, 0.8779, 0.2205], ["O", 0.119, 0.2714, 0.0001]]}, "run_times": ["r²SCAN and HSE06 on the channel's crystal in our DFT code (8 atoms): 8 s on 16 vCPUs (Intel Xeon).", "melt and quench of the insulator on the channel with PET-MAD, 10 runs (278 atoms): 992 to 1,793 s each on 16 vCPUs (AMD EPYC, Intel Xeon).", "r²SCAN relaxation of the stack in our DFT code, 10 runs (374 atoms): 241 to 903 s each on 16 vCPUs (AMD EPYC, Intel Xeon).", "melt, quench and vibrations of the glass with PET-MAD, on its energy's gradient, 6 runs (105 atoms): 2,239 to 2,509 s each on 4 vCPUs (AMD EPYC).", "r²SCAN relaxation of the glass in our DFT code, 6 runs (105 atoms): 143 to 423 s each on 16 vCPUs (AMD EPYC).", "levels of the glass in our DFT code, once with HSE06 and twice with dielectric-dependent PBE0, 6 runs (105 atoms): 266 to 446 s each on 16 vCPUs (AMD EPYC, Intel Xeon)."]}